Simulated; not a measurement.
{"formula": "Ti5MnIr4", "space_group": "P4/mmm", "property": "Bader charges", "method": {"name": "r²SCAN, with Bader's analysis of the density", "program": "our DFT code", "known_error": "In our tests on over 100 crystals, our DFT code's and VASP's mean charges of an element differed by 0.01 e in the median, and by about 0.3 e at most, in perchlorates, where our DFT code's match a calculation with all the electrons."}, "notes": ["Sites are numbered by element in the order of the structure's list, and are given only where an element's atoms differ by 0.05 e or more.", "A Bader charge is not an oxidation state: in a salt it's usually smaller, and in an alloy it also counts how the atoms share the space.", "Our own script averages the atoms' charges, and gives any maximum of the density on a bond between two like atoms of a non-metal or metalloid to those atoms.", "Electrons between the atoms, as in an electride, count as an atom's unless the density has a maximum there.", "The values leave out spin–orbit coupling."], "values": {"mean_charges_e": {"Ti": 1.47, "Mn": -1.09, "Ir": -1.57}, "charges_of_unlike_sites_e": {"Ti1": 1.53, "Ti2": 1.57, "Ti3": 1.35, "Ir1": -1.54, "Ir2": -1.6}, "mean_basin_volumes_Å3": {"Ti": 9.0, "Mn": 15.4, "Ir": 21.0}}, "structure": {"cell": {"a": 2.971, "c": 16.401}, "sites": [["Ti", "1a", 0, 0, 0], ["Ti", "2g", 0, 0, 0.2093], ["Ti", "2g", 0, 0, 0.4128], ["Mn", "1d", 0.5, 0.5, 0.5], ["Ir", "2h", 0.5, 0.5, 0.1102], ["Ir", "2h", 0.5, 0.5, 0.3112]], "relaxed_in": "r²SCAN", "starting_structure": "a calculated one from the Alexandria database"}, "ground_state": {"method": "r²SCAN", "program": "our DFT code", "energy_above_hull_meV_per_atom": 36, "magnetic_order": "none"}, "run_times": {"this_property": ["Our DFT code, r²SCAN single point with Bader charges (10 atoms, 576 k-points): 28 s on 4 vCPUs (AMD EPYC)."]}}